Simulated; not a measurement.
{"reaction": "ZrI(NMe2)3 → ZrI(NMe2)2 + NMe2", "what": "Loss of NMe2 from tris(dimethylamido)iodozirconium as a radical, in the gas", "ligands": {"NMe2": "dimethylamido"}, "about": "Each species is calculated as one uncharged molecule in vacuum, in its lowest form found, whatever its form in a real solid, liquid or vapour. Molecules are chosen to fill series, and some have never been made.", "series": ["Loss of NMe2 from MI(NMe2)3 as a radical, in the gas", "Loss of X from ZrIX3 as a radical, in the gas", "Loss of NMe2 from Zr(NMe2)3Z as a radical, in the gas"], "method": {"program": "The DFT code, in Gaussian basis sets, with all electrons and scalar relativity (X2C).", "structures": "Shapes, conformers and spins were searched with the learned potential OrbMol-v2. The lowest few of each spin were then relaxed in PBE0-D3(BJ), which also gave the harmonic vibrations. That used x2c-TZVPPall on C and H, and the energies' basis on other atoms.", "energies": "Single points on those structures, each with a search for lower electronic states, in x2c-TZVPPall (quadruple zeta from K on) with added diffuse functions, and with no counterpoise correction. Open shells are unrestricted, and so is a singlet where that lowers it. Each species has the spin that is lowest in ωB97M-V, which is the main method. ωB97M(2) is a double hybrid. Its second-order term can fail badly for a partly filled d shell, above all in the first row.", "CCSD(T)": "On restricted Hartree–Fock orbitals, in x2c-TZVPPall, plus MP2's change on going to x2c-QZVPPall with added diffuse functions. Hf to Hg instead have cc-pwCVTZ-PP and cc-pwCVQZ-PP, with core potentials. The valence is correlated, with any shells just under it, and the rest is frozen. It isn't extrapolated to a complete basis.", "thermal_terms": "An ideal gas at 1 bar, of rigid rotors with PBE0-D3(BJ)'s unscaled harmonic vibrations. The entropy of modes under about 100 cm⁻¹ is damped by Grimme's formula. Only one conformer counts, so entropies and free energies of floppy molecules are rough. All the methods share these terms, and the spin–orbit shift.", "charges_and_bond_orders": "Intrinsic charges and spin populations come from the DFT code's own form of intrinsic atomic orbitals, and bond orders are Wiberg–Mayer indices in similar orbitals.", "spin_orbit_coupling": "Its shift is that of self-consistent two-component PBE0, in a triple-zeta basis with spin–orbit core potentials on heavy atoms. A light degenerate radical has its first-order lowering instead, and a free F, Cl or Br atom has its hydride's shift plus that lowering (an atom's from the DFT code's built-in PBE atom)."}, "check_against_measurements": "This reaction counts as unchecked, as the check had too few cases like it. On 30 measured transition metals' bond enthalpies (nearly all to F, Cl or methyl, and none of them to Zr or Hf), ωB97M-V is off by a mean of 18 kJ/mol (4.8%), and passes the marks that were set beforehand.", "check_of_the_search": "Of 139 random reactions that were searched again, with 2.5 times the effort and other random starts, 0 of 263 species and 2 of 32 saddles came out over 4 kJ/mol lower. The largest fall in a barrier was 41 kJ/mol (13%). The reaction enthalpies moved by a mean of 0.1 kJ/mol (0.04%). That leaves out 1 whose repeat hadn't ended.", "products_less_reactants": {"enthalpy_at_298_K_kJ_per_mol": {"ωB97M-V": 382.1, "PBE0-D3(BJ)": 368.0, "r²SCAN-D4": 359.7, "ωB97M(2)": 389.9, "CCSD(T)": 390.2}, "agreement": "The 5 values agree on its sign. They span 31 kJ/mol, or 8% of ωB97M-V's.", "its_parts_kJ_per_mol": {"ωB97M-V electronic energy": 392.3, "spin–orbit shift": -0.1, "PBE0-D3(BJ) zero-point energy": -12.1, "heating to 298 K": 2.0}, "PBE0-D3(BJ)_entropy_at_298_K_J_per_mol_K": 203, "ωB97M-V_Gibbs_energy_at_1_bar_kJ_per_mol": {"298 K": 322, "500 K": 280, "700 K": 239}, "D3(BJ)_dispersion's_part_of_PBE0's_value_kJ_per_mol": 22.1}, "the_broken_bond_in_PBE0-D3(BJ)": {"ligand": "NMe2", "distances_Å": {"Zr–N": 2.016}, "bond_order": 1.05, "relaxed_force_constant_N_per_m": 310, "ligand's_intrinsic_charge_e": -0.26, "ligand's_Bader_charge_e": -0.54, "electronic_energy_to_part_the_unrelaxed_fragments_kJ_per_mol": 406, "their_relaxation_afterwards_kJ_per_mol": {"the rest": -26, "the ligand": -2}}, "ceilings_on_the_rate": {"method": "A rough ceiling, as no path was searched: the equilibrium constant, times the rate at which the two products would rejoin if every collision of hard spheres 5 Å across did so, and at most kT/h. A barrier to rejoining, a change of spin or the need to line up makes the real rate lower, perhaps by powers of ten. It's the forward rate alone, in the high-pressure limit, so a small molecule at a reactor's pressure can be far slower, and a surface far faster. The rates aren't checked against measurements, and an error of 10 kJ/mol changes one 8-fold at 300 °C. The methods share their entropies, whose error can be tenfold too, and isn't in the spread.", "200 °C": {"log10_of_the_rate_per_s": {"ωB97M-V": -21.7, "PBE0-D3(BJ)": -20.2, "r²SCAN-D4": -19.2, "ωB97M(2)": -22.6, "CCSD(T)": -22.6}, "spread_across_methods_in_powers_of_ten": 3.4, "in_ωB97M-V": {"set_by": "the products' parting", "ΔH_kJ_per_mol": 380, "log10_of_the_prefactor_of_exp(−ΔH/RT)_per_s": 20.3}}, "300 °C": {"log10_of_the_rate_per_s": {"ωB97M-V": -14.4, "PBE0-D3(BJ)": -13.1, "r²SCAN-D4": -12.3, "ωB97M(2)": -15.1, "CCSD(T)": -15.1}, "spread_across_methods_in_powers_of_ten": 2.8, "in_ωB97M-V": {"set_by": "the products' parting", "ΔH_kJ_per_mol": 379, "log10_of_the_prefactor_of_exp(−ΔH/RT)_per_s": 20.2}}, "400 °C": {"log10_of_the_rate_per_s": {"ωB97M-V": -9.3, "PBE0-D3(BJ)": -8.2, "r²SCAN-D4": -7.5, "ωB97M(2)": -9.9, "CCSD(T)": -9.9}, "spread_across_methods_in_powers_of_ten": 2.4, "in_ωB97M-V": {"set_by": "the products' parting", "ΔH_kJ_per_mol": 378, "log10_of_the_prefactor_of_exp(−ΔH/RT)_per_s": 20.1}}}, "species": [{"species": "ZrI(NMe2)3", "name": "tris(dimethylamido)iodozirconium", "formula": "C6H18IN3Zr", "spin": "singlet", "starts_relaxed": {"by the learned potential": 32, "by DFT, until clearly higher": 1}, "in_PBE0-D3(BJ)": {"bonds_to_the_centre": [{"ligand": "I", "count": 1, "distances_Å": {"Zr–I": 2.801}, "bond_order": 0.8, "relaxed_force_constant_N_per_m": 123, "ligand's_intrinsic_charge_e": -0.47}, {"ligand": "NMe2", "count": 3, "distances_Å": {"Zr–N": 2.016}, "bond_order": 1.05, "relaxed_force_constant_N_per_m": 310, "ligand's_intrinsic_charge_e": -0.26}], "angles_degrees": {"I–Zr–N": [110], "N–Zr–N": [109]}, "centre's_charge_e": {"intrinsic": 1.24, "Bader": 2.29}, "dipole_moment_D": 4.05, "highest_filled_level_eV": -6.48, "orbital_gap_eV": 6.06, "zero_point_energy_kJ_per_mol": 643.2, "entropy_at_298_K_J_per_mol_K": 569, "strongest_harmonic_infrared_bands_[cm⁻¹,km/mol]": [[976, 336], [1294, 152], [2982, 381], [3023, 179], [3044, 166]], "atoms_Å": "Zr 0.000 0.000 0.000; I -1.865 1.273 -1.657; C 0.315 -3.157 -0.309; N -0.399 -1.974 0.088; C -1.727 -2.249 0.588; H 0.446 -3.849 0.534; H 1.306 -2.897 -0.683; H -0.217 -3.703 -1.100; H -2.349 -2.754 -0.163; H -1.703 -2.877 1.489; H -2.248 -1.320 0.853; C -0.441 0.236 3.148; N -0.094 0.772 1.860; C 0.169 2.192 1.885; H 0.370 0.381 3.874; H -1.338 0.720 3.560; H -0.636 -0.835 3.076; H 0.402 2.567 0.879; H 1.024 2.438 2.529; H -0.700 2.763 2.238; C 2.015 -0.256 -2.065; N 1.863 0.262 -0.725; C 3.045 0.914 -0.232; H 2.257 0.536 -2.785; H 2.802 -1.021 -2.122; H 1.084 -0.723 -2.414; H 3.899 0.225 -0.197; H 3.335 1.761 -0.868; H 2.880 1.290 0.779"}}, {"species": "ZrI(NMe2)2", "name": "bis(dimethylamido)iodozirconium", "formula": "C4H12IN2Zr", "spin": "doublet", "⟨S²⟩_in_ωB97M-V": 0.753, "starts_relaxed": {"by the learned potential": 32, "by DFT, until clearly higher": 1}, "in_PBE0-D3(BJ)": {"bonds_to_the_centre": [{"ligand": "I", "count": 1, "distances_Å": {"Zr–I": 2.773}, "bond_order": 0.91, "relaxed_force_constant_N_per_m": 127, "ligand's_intrinsic_charge_e": -0.43}, {"ligand": "NMe2", "count": 2, "distances_Å": {"Zr–N": 2.009}, "bond_order": 1.09, "relaxed_force_constant_N_per_m": 313, "ligand's_intrinsic_charge_e": -0.25}], "angles_degrees": {"I–Zr–N": [120], "N–Zr–N": [120]}, "centre's_charge_e": {"intrinsic": 0.93, "Bader": 1.77}, "centre's_intrinsic_spin_population": 1.08, "dipole_moment_D": 3.9, "highest_filled_level_eV": -4.58, "orbital_gap_eV": 3.3, "zero_point_energy_kJ_per_mol": 428.3, "entropy_at_298_K_J_per_mol_K": 493, "strongest_harmonic_infrared_bands_[cm⁻¹,km/mol]": [[977, 205], [1210, 74], [1293, 92], [2986, 358], [3032, 106]], "atoms_Å": "Zr 0.000 0.000 0.000; I -2.122 -0.910 1.537; C 0.405 2.456 1.607; N 0.893 1.743 0.446; C 1.971 2.433 -0.213; H 1.194 2.589 2.358; H 0.022 3.448 1.336; H -0.414 1.909 2.086; H 2.314 1.881 -1.090; H 1.660 3.430 -0.553; H 2.833 2.563 0.455; C -0.054 -2.308 -1.856; N 0.654 -1.081 -1.562; C 1.746 -0.841 -2.469; H -0.876 -2.465 -1.149; H -0.487 -2.289 -2.864; H 0.609 -3.180 -1.786; H 1.395 -0.755 -3.506; H 2.270 0.084 -2.220; H 2.481 -1.656 -2.434"}}, {"species": "NMe2", "name": "dimethylaminyl radical", "formula": "C2H6N", "smiles": "C[N]C", "spin": "doublet", "⟨S²⟩_in_ωB97M-V": 0.754}], "run_times": ["search over shapes, conformers and spins, with the learned potential OrbMol-v2, 3 runs (9 to 29 atoms): 11 to 309 s each on 4 vCPUs (AMD EPYC).", "PBE0-D3(BJ) relaxations and vibrations, in the DFT code (29 atoms): 553 s on 16 vCPUs (AMD EPYC).", "single points in four functionals, with PBE0's charges and bond orders, in the DFT code (29 atoms): 250 s on 16 vCPUs (AMD EPYC).", "PBE0-D3(BJ) relaxations and vibrations, in the DFT code (20 atoms): 981 s on 8 vCPUs (AMD EPYC).", "single points in four functionals, with PBE0's charges and bond orders, in the DFT code (20 atoms): 532 s on 8 vCPUs (AMD EPYC).", "PBE0-D3(BJ) relaxations and vibrations, in the DFT code (9 atoms): 16 s on 4 vCPUs (AMD EPYC).", "single points in four functionals, with PBE0's charges and bond orders, in the DFT code (9 atoms): 31 s on 4 vCPUs (AMD EPYC).", "PBE0 single points without and with spin–orbit coupling, in the DFT code, 2 runs (20 to 29 atoms): 55 to 162 s each on 8 vCPUs (AMD EPYC).", "CCSD(T) in a triple-zeta basis, and MP2 in a quadruple-zeta one, in the DFT code, 2 runs (20 to 29 atoms): 76 to 77 s each on one H200.", "PBE0 single points without and with spin–orbit coupling, in the DFT code (9 atoms): 23 s on 4 vCPUs (AMD EPYC).", "CCSD(T) in a triple-zeta basis, and MP2 in a quadruple-zeta one, in the DFT code (9 atoms): 28 s on 8 vCPUs (AMD EPYC).", "PBE0-D3(BJ) single points of the two unrelaxed fragments, in the DFT code (20 atoms): 46 s on 8 vCPUs (AMD EPYC)."]}